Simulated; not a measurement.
{"formula": "Ba2AsI", "space_group": "R-3m", "property": "band gap", "method": {"name": "HSE06, without phonons or spin–orbit coupling, but for the values that name the coupling", "program": "dft", "known_error": "In our tests on 150 semiconductors to which it gave 1 to 4 eV, HSE06 missed the measured gap by 0.3 eV on average, and was up to about 1 eV too narrow in ionic ones."}, "notes": ["The change that spin–orbit coupling makes to the gap is from HSE06 made self-consistent with it.", "In our tests on 16 gaps under 4 eV, HSE06 with the coupling was 0.2 eV narrower than measured on average, and it can be 1 eV narrower in an ionic crystal.", "Coordinates of k are in the reciprocal axes of the conventional cell."], "structure": {"cell": {"a": 4.811, "c": 24.691}, "sites": [["Ba", "6c", 0, 0, 0.2648], ["As", "3a", 0, 0, 0], ["I", "3b", 0, 0, 0.5]], "relaxed_in": "r²SCAN+rVV10", "starting_structure": "a calculated one, made by putting other elements into a structure from the Materials Project or the Crystallography Open Database and relaxing it with the learned potential PET-OMat"}, "values": {"band_gap_eV": 1.81, "gap_type": "direct", "valence_top_at": "zone-boundary point k = (0, 0.5, 1)", "conduction_bottom_at": "zone-boundary point k = (0, 0.5, 1)", "least_direct_gap_eV": 1.81, "band_gap_with_spin_orbit_eV": 1.76, "least_direct_gap_with_spin_orbit_eV": 1.76}, "ground_state": {"method": "r²SCAN+rVV10", "program": "dft", "energy_above_hull_meV_per_atom": 0, "band_gap_eV": 1.39, "band_gap_with_spin_orbit_eV": 1.35, "magnetic_order": "none"}, "run_times": {"this_property": ["HSE06 single point with band energies, 2 runs (4 atoms): 5 s (25 k-points, bands at 1 k-point) and 9 s (108 k-points, bands at 2 k-points) on 16 vCPUs (AMD EPYC).", "HSE06+SOC single point with band energies (4 atoms, 25 k-points, bands at 1 k-point): 38 s on 16 vCPUs (AMD EPYC).", "Together these used 14 vCPU-minutes."]}}